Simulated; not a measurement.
{"formula": "AlNbO4", "space_group": "I4_1md", "property": "phonon spectrum", "method": {"name": "harmonic phonons by finite displacements in r²SCAN", "program": "The DFT code for the forces and phonopy 4.13 for the interpolation, with our own scripts for the force constants and sums", "known_error": "In our tests of r²SCAN on insulators without moments, the highest optical frequency at Γ, without any longitudinal shift, was typically 1.3% from the measured one (91 crystals) and the entropy at 298 K 1.2% (62), with nine in ten within about 6 and 4%, but one soft polar mode was 30% too low."}, "notes": ["The force constants are from frozen waves at 4 distinct wavevectors, on a superlattice that is at least 10 Å across.", "The LO–TO splitting is from Born charges and ε∞ found by perturbation theory with r²SCAN.", "The sums over the modes are given whether or not the crystal survives to each temperature, and leave out anharmonicity and thermal expansion.", "An instability between the calculated wavevectors could be missed, as could a weak one to a uniform strain.", "The Debye temperature is that of a Debye spectrum with the same mean frequency, and can lie far from the usual one, which rests on the sound waves.", "Wavevectors q are in the reciprocal axes of the conventional cell.", "The remaining notes are on the crystal's structure and ground state.", "The gap in r²SCAN is typically 20 to 30% too narrow, by our tests."], "caution": "Some of these results are doubtful; see the notes after them.", "structure": {"cell": {"a": 6.467, "c": 5.918}, "sites": [["Al", "4a", 0, 0, 0], ["Nb", "4a", 0, 0, 0.489], ["O", "8b", 0, 0.1945, 0.7653], ["O", "8b", 0, 0.1995, 0.2496]], "relaxed_in": "r²SCAN", "starting_structure": "a calculated one from the Alexandria database"}, "values": {"has_imaginary_modes": null, "highest_frequency_cm-1": 869, "optical_frequencies_at_gamma_cm-1": [76, 76, 157, 193, 214, 214, 254, 254, 306, 323, 341, 353, 353, 378, 378, 392, 406, 406, 461, 466, 490, 490, 491, 498, 554, 554, 587, 651, 655, 672, 672, 800, 866], "frequencies_at_zone_boundary_cm-1": {"q = (1/2, 0, 1/2)": [12, 133, 154, 157, 200, 204, 249, 256, 269, 280, 296, 313, 323, 339, 344, 366, 380, 392, 393, 408, 425, 431, 441, 456, 477, 526, 539, 548, 578, 615, 678, 679, 711, 749, 837, 853], "q = (0, 0, 1)": [48, 48, 159, 159, 173, 173, 253, 253, 316, 316, 326, 326, 338, 338, 347, 347, 376, 376, 405, 405, 413, 413, 473, 473, 484, 484, 527, 527, 547, 547, 700, 700, 752, 752, 830, 830], "q = (1/2, 1/2, 0)": [103, 103, 150, 150, 203, 203, 203, 203, 286, 286, 289, 289, 326, 326, 352, 352, 355, 355, 424, 424, 453, 453, 478, 478, 496, 496, 564, 564, 607, 607, 645, 645, 749, 749, 854, 854]}, "dispersion_cm-1": {"(ζ, 0, 0)": {"ζ = 0": [0, 0, 0, 76, 138, 157, 193, 214, 253, 254, 302, 306, 323, 341, 353, 375, 378, 392, 405, 406, 447, 461, 466, 490, 491, 498, 530, 554, 587, 636, 651, 655, 672, 800, 843, 866], "ζ = 1/2*": [60, 95, 127, 142, 155, 206, 216, 241, 255, 280, 300, 318, 320, 330, 333, 351, 372, 397, 399, 419, 438, 452, 468, 474, 478, 502, 543, 549, 575, 612, 660, 690, 709, 779, 830, 865], "ζ = 1": [48, 48, 159, 159, 173, 173, 253, 253, 316, 316, 326, 326, 338, 338, 347, 347, 376, 376, 405, 405, 413, 413, 473, 473, 484, 484, 527, 527, 547, 547, 700, 700, 752, 752, 830, 830]}, "(ζ, ζ, 0)": {"ζ = 0": [0, 0, 0, 76, 138, 157, 193, 214, 253, 254, 302, 306, 323, 341, 353, 375, 378, 392, 405, 406, 447, 461, 466, 490, 491, 498, 530, 554, 587, 636, 651, 655, 672, 800, 843, 866], "ζ = 1/4*": [82, 98, 117, 140, 154, 173, 190, 222, 246, 258, 300, 313, 322, 335, 348, 351, 362, 390, 401, 428, 447, 456, 473, 484, 492, 499, 549, 568, 580, 621, 646, 661, 702, 786, 842, 867], "ζ = 1/2": [103, 103, 150, 150, 203, 203, 203, 203, 286, 286, 289, 289, 326, 326, 352, 352, 355, 355, 424, 424, 453, 453, 478, 478, 496, 496, 564, 564, 607, 607, 645, 645, 749, 749, 854, 854]}, "(0, 0, ζ)": {"ζ = 0": [0, 0, 0, 76, 76, 157, 193, 214, 214, 254, 254, 306, 323, 353, 353, 378, 378, 390, 406, 406, 461, 466, 466, 490, 490, 491, 554, 554, 587, 628, 651, 672, 672, 751, 857, 866], "ζ = 1/2": [7, 7, 155, 155, 213, 221, 221, 231, 264, 298, 298, 321, 334, 352, 352, 373, 391, 391, 406, 426, 427, 427, 429, 445, 445, 521, 540, 540, 555, 583, 679, 679, 705, 768, 841, 853], "ζ = 1": [48, 48, 159, 159, 173, 173, 253, 253, 316, 316, 326, 326, 338, 338, 347, 347, 376, 376, 405, 405, 413, 413, 473, 473, 484, 484, 527, 527, 547, 547, 700, 700, 752, 752, 830, 830]}}, "density_of_states": {"bin_width_cm-1": 50, "percent_of_modes": [1, 2, 5, 6, 7, 8, 11, 10, 10, 9, 5, 6, 2, 6, 3, 2, 4, 2]}, "mean_frequency_cm-1": 417, "mean_frequency_by_element_cm-1": {"Al": 375, "Nb": 237, "O": 472}, "debye_temperature_of_the_mean_frequency_K": 799, "widest_gap_cm-1": 27, "branch_groups": [{"branches": 30, "range_cm-1": [0, 636], "kinetic_energy_percent": {"O": 62, "Nb": 19, "Al": 19}}, {"branches": 4, "range_cm-1": [643, 800], "kinetic_energy_percent": {"O": 88}}, {"branches": 2, "range_cm-1": [827, 869], "kinetic_energy_percent": {"O": 93}}], "zero_point_energy_meV_per_atom": 77.5, "vibrational_free_energy_meV_per_atom": {"50 K": 77, "100 K": 76, "200 K": 70, "298 K": 58, "600 K": -15, "1000 K": -165}, "vibrational_entropy_J_per_K_mol_atoms": {"50 K": 0.8, "100 K": 2.9, "200 K": 9.2, "298 K": 15.4, "600 K": 29.8, "1000 K": 41.8}, "isochoric_heat_capacity_J_per_K_mol_atoms": {"50 K": 1.5, "100 K": 5.4, "200 K": 13.2, "298 K": 17.7, "600 K": 22.6, "1000 K": 24.1}, "isochoric_specific_heat_at_298_K_J_per_g_K": 0.579, "mean_on_site_force_constant_N_per_m": {"Al": 258, "Nb": 467, "O": 244}, "rms_displacement_along_one_axis_at_298_K_Å": null, "rms_displacement_along_one_axis_at_0_K_Å": null, "rms_displacement_by_axis_at_298_K_Å": null}, "measured": ["Measured on NbAlO4 (C2/m): heat capacity 98.88 J/(mol K) (polycrystal, 273 K, DSC).", "Measured on NbAlO4 (C2/m): heat capacity 98.88 J/(mol K), or 16.48 J/(K·mol of atoms) (polycrystal, 273 K, DSC)."], "ground_state": {"method": "r²SCAN", "program": "dft", "energy_above_hull_meV_per_atom": 58, "magnetic_order": "none"}, "notes_on_the_results": {"notes": ["No mode is imaginary at the wavevectors that were calculated. Between them the interpolation dips to 40i cm⁻¹ in a few modes, which is probably its own error. Calculated directly at q = (0, 0, 1/2), where it gave 40i, the lowest mode is 7 cm⁻¹.", "The optical frequencies at Γ are without the shift of the longitudinal modes, which takes none above the highest.", "The zone's boundary is listed only where a wave doubles the cell. The softest mode there has 89% of its kinetic energy on Nb, and moves the atoms mostly perpendicular to c. Nb moves furthest.", "The displacements are unsettled and may be far off, and the sums at 50 to 200 K are less sure than the rest, since they rest on the longest waves, which the interpolation makes too soft.", "A mode at Γ or on the zone's boundary is too soft, beside the calculation's noise, to be sure of its frequency or that it's real.", "The dispersion's lines are in the reciprocal axes of the conventional cell, and run from Γ up to the wave that doubles the primitive cell. A point with * is interpolated, which is least sure for the lowest branches, and can make a real mode imaginary. At ζ = 0 the longitudinal modes have their shift for that direction. Here the interpolation may well make the lowest modes too soft.", "The remaining notes are on the crystal's structure and ground state.", "The crystal lies 58 meV per atom above another structure of this formula, one from the Materials Project in space group C2/m."]}, "run_times": {"this_property": ["r²SCAN single point, 14 runs (12 atoms): from 7 s (144 k-points) to 38 s (6×6×6 k-mesh) on 4 vCPUs, summing to 5.5 min.", "r²SCAN single point, 43 runs: from 7 s (24 atoms, 108 k-points) to 59 s (48 atoms, 36 k-points) on 16 vCPUs, summing to 14 min.", "r²SCAN DFPT permittivity and Born charges with their ground state (12 atoms, 5×5×5 k-mesh, further k-points of its own for the field's response): 10 s on 16 vCPUs (Intel Xeon).", "phonopy, phonon spectrum and thermal properties from given force constants (12 atoms): 4 s on 4 vCPUs (AMD EPYC).", "phonopy, phonon density of states from given force constants (12 atoms): 3 s on 4 vCPUs (AMD EPYC).", "phonopy, phonon dispersion from given force constants (12 atoms): 1 s on 4 vCPUs (AMD EPYC).", "Together these used 4.3 vCPU-hours."]}}